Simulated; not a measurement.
{"formula": "SrRhGa4", "space_group": "Pmma", "property": "orbital make-up of the electronic states", "method": {"name": "r²SCAN, with Löwdin's projections of the states", "program": "our DFT code", "known_error": "In our tests on 61 crystals, our DFT code and VASP agreed within 0.05 eV on a centre and 1 point on a share nine times in ten, but another choice of orbitals often changes a share by 10 to 60% of itself, and typically moves a centre by 0.1 eV, or by 0.3 for an early metal's d and 0.7 for a metal's p."}, "notes": ["Our DFT code projects the states on free atoms' orbitals, made orthogonal by Löwdin's method, and our own script averages over energy, so counts and shares are approximate.", "A shell's centre is the mean energy of the middle 80% of its filled states, over all its element's atoms, and its marks are the means around their 10% and 90% points. Its count includes its share of the bonds, so a formally empty shell has one too.", "Energies are from the Fermi level, and states are counted down to −12 eV, or −17 for Ga 4s and Ga 4p. A shell may have gaps between its marks, so its centre is a mean and needn't be a level. Weight in a distant band can pull a mark far out, and the centre too.", "Densities of states are of both spins, and are converged to about 5%, except beside narrow peaks and in dips. Those at the Fermi level are averaged over about 0.1 eV, so beside a steep edge they take in its tail.", "The rest of the states lies in shells that aren't named, such as most elements' outer s, or in no orbital, as between the atoms. Most metals' empty p shells aren't projected on, so their neighbours' counts and shares take in part of that weight.", "The empty d shell of Sr is projected on for the shares, and not for the counts.", "The d shell of Sr is wide enough to take in part of the neighbours' states, so its weight at the Fermi level can be too high."], "structure": {"cell": {"a": 7.859, "b": 4.089, "c": 7.232}, "sites": [["Sr", "2e", 0.25, 0, 0.3871], ["Rh", "2e", 0.25, 0, 0.8183], ["Ga", "2a", 0, 0, 0], ["Ga", "2f", 0.25, 0.5, 0.0558], ["Ga", "4j", 0.0658, 0.5, 0.7077]], "relaxed_in": "r²SCAN", "starting_structure": "a calculated one from the Alexandria database"}, "values": {"filled_shells": {"Rh 4d": {"electrons_per_atom": 8.4, "centre_eV": -3.0, "lower_mark_eV": -5.1, "upper_mark_eV": -1.3}, "Ga 4s": {"electrons_per_atom": 1.2, "centre_eV": -6.19, "lower_mark_eV": -9.4, "upper_mark_eV": -2.3}, "Ga 4p": {"electrons_per_atom": 2.2, "centre_eV": -3.12, "lower_mark_eV": -7.8, "upper_mark_eV": -0.5}}, "states_at_the_fermi_level_per_eV_per_atom": 0.26, "mean_states_per_eV_per_atom_in_ranges_from_the_fermi_level": {"−1.5 to 0 eV": 0.48, "−0.3 to 0 eV": 0.34, "0 to 0.3 eV": 0.19, "0 to 1.5 eV": 0.26}, "shares_at_the_fermi_level_percent": {"Ga 4p": 59, "Rh 4d": 16, "Sr 4d": 14, "Ga 4s": 8, "the rest": 4}, "states_at_the_fermi_level_per_eV_per_atom_of_its_element": {"Sr 4d": 0.21, "Rh 4d": 0.24, "Ga 4s": 0.031, "Ga 4p": 0.23}}, "ground_state": {"method": "r²SCAN", "program": "our DFT code", "energy_above_hull_meV_per_atom": 41, "magnetic_order": "none"}, "notes_on_the_results": {"notes": ["Within 1.5 eV of the Fermi level the density of states, per eV and atom and averaged over about 0.1 eV, is highest (0.61) at −1.05 eV. Within 1.5 eV of the Fermi level it is lowest (0.17) at +0.25 eV."]}, "run_times": {"this_property": ["Our DFT code, r²SCAN single point with density of states, 2 runs (12 atoms, 225 k-points, 1,296-point k-mesh for the density of states): 30 to 32 s each on 16 vCPUs (AMD EPYC).", "Of these, the runs added for the analysis of the shells (methods run: r²SCAN) used 8.5 vCPU-minutes.", "Of these, the runs added for the analysis of the Fermi level (methods run: r²SCAN) used 8.0 vCPU-minutes.", "A calculation may also rest on runs that weren't added for it."]}}